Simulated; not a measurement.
{"formula": "AgPd(CO3)2", "space_group": "P-1", "property": "a calculation that gave no result", "of": {"calculation": "magnetocrystalline anisotropy", "settings": {"functional": "r2SCAN", "self-consistent": false}}, "method": {"name": "magnetocrystalline anisotropy, for the crystal as relaxed in r²SCAN", "program": "dft"}, "notes": ["The remaining notes are on the crystal's structure and ground state.", "r²SCAN can choose the wrong magnetic order, or give one to a crystal that really has none."], "caution": "The crystal's structure or ground state is in some doubt; see the notes after the results.", "structure": {"cell": {"a": 4.706, "b": 4.871, "c": 6.176, "alpha": 90.59, "beta": 111.68, "gamma": 118.52}, "sites": [["Ag", "1a", 0, 0, 0], ["Pd", "1g", 0, 0.5, 0.5], ["C", "2i", 0.4827, 0.2512, 0.7128], ["O", "2i", 0.2176, 0.2694, 0.7149], ["O", "2i", 0.2491, 0.4922, 0.2918], ["O", "2i", 0.4815, 0.9921, 0.7298]], "relaxed_in": "r²SCAN", "starting_structure": "a calculated one from the Alexandria database"}, "ground_state": {"method": "r²SCAN", "program": "dft", "energy_above_hull_meV_per_atom": 34, "magnetic_order": "antiferromagnetic", "kind_of_order_is_decided_in_this_method": false}, "notes_on_the_results": {"notes": ["The anisotropy is not settled, since second variation couldn't be solved, and self-consistent runs alone aren't made for an order of so low a symmetry. The finest k-mesh has 72 points, with a smearing of 0.05 eV.", "The remaining notes are on the crystal's structure and ground state.", "The crystal's relaxation began in space group R-3 with 10 atoms in the primitive cell, and didn't keep that symmetry.", "The magnetic order is undecided, since the lowest states are too close to rank with confidence.", "Without a U, the gap in r²SCAN of a compound with moments on an open d shell can be several times too narrow."]}, "run_times": {"this_calculation": ["r²SCAN single point with force-theorem magnetic anisotropy, stopped by an error (20 atoms, 72 k-points, spin-polarised): 41 s on 16 vCPUs (AMD EPYC).", "r²SCAN single point (20 atoms, 72 k-points, spin-polarised): 17 s on 16 vCPUs (AMD EPYC).", "pymatgen, Ewald sums of magnetic dipoles: 1 s on 4 vCPUs (AMD EPYC).", "Together these used 16 vCPU-minutes."]}}